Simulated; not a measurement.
{"formula": "Ca4As2O", "space_group": "I4/mmm", "property": "Seebeck coefficient against doping and temperature", "of": {"carriers": "electrons"}, "method": {"name": "Boltzmann equation at a constant relaxation time, on r²SCAN's bands with spin–orbit coupling", "program": "The DFT code and BoltzTraP2 26.3.1"}, "notes": ["BoltzTraP2 interpolated the bands from 82 k-points that symmetry leaves distinct, and misses further points near the edges by about 1 meV.", "Each mass is that of one parabolic band with as many electrons and the same conductivity or Seebeck coefficient.", "The values without an axis are for grains of all orientations side by side.", "While one sign of carrier conducts, the coefficient depends on how the relaxation time changes with energy, and not on its length. The second set of values has scattering in proportion to the density of states, which in doped crystals missed measurements by more, nearly always falling short, and sometimes had the wrong sign.", "The highest power factor is sought among the dopings of 10¹⁷ to 10²¹ per cm³ that give the coefficient the carriers' own sign, and leave the Fermi level within 0.5 eV of the gap.", "Doping only moves the Fermi level in the static crystal's bands, which is crude at 10²¹ per cm³. Phonon drag and polarons are left out, and whether the crystal can be so doped or so heated isn't calculated.", "The remaining notes are on the crystal's structure and ground state.", "The gap in r²SCAN is typically 20 to 30% too narrow, by our tests."], "caution": "Some of these results are doubtful; see the notes after them.", "values": {"net_doping_per_cm3": [1e+18, 1e+19, 1e+20, 1e+21], "seebeck_coefficient_microvolt_per_K": {"300 K": [-366, -180, -55, null], "600 K": [-460, -266, -106, null], "900 K": [-519, -323, -149, null]}, "seebeck_coefficient_with_scattering_by_density_of_states_microvolt_per_K": {"300 K": [-313, -134, -24, null], "600 K": [-402, -210, -54, null], "900 K": [-454, -258, -84, null]}, "seebeck_coefficient_by_axis_microvolt_per_K": {"a": {"300 K": [-366, -180, -55, null], "600 K": [-460, -266, -106, null], "900 K": [-520, -324, -151, null]}, "c": {"300 K": [-371, -184, -57, null], "600 K": [-463, -269, -101, null], "900 K": [-513, -316, -133, null]}}, "conductivity_over_relaxation_time_1e18_per_ohm_m_s": {"300 K": [0.087, 0.85, 7.1, null], "600 K": [0.079, 0.77, 6.7, null], "900 K": [0.071, 0.7, 6.2, null]}, "conductivity_over_relaxation_time_by_axis_1e18_per_ohm_m_s": {"a": {"300 K": [0.12, 1.1, 9.5, null], "600 K": [0.11, 1.0, 9.0, null], "900 K": [0.095, 0.94, 8.4, null]}, "c": {"300 K": [0.026, 0.26, 2.3, null], "600 K": [0.025, 0.24, 2.2, null], "900 K": [0.022, 0.22, 1.9, null]}}, "undoped_seebeck_coefficient_microvolt_per_K": {"900 K": -358}, "undoped_seebeck_coefficient_with_scattering_by_density_of_states_microvolt_per_K": {"900 K": -756}, "undoped_seebeck_coefficient_by_axis_microvolt_per_K": {"a": {"900 K": -452}, "c": {"900 K": 144}}, "undoped_conductivity_over_relaxation_time_1e18_per_ohm_m_s": {"900 K": 0.00043}, "undoped_conductivity_over_relaxation_time_by_axis_1e18_per_ohm_m_s": {"a": {"900 K": 0.00054}, "c": {"900 K": 0.0002}}, "undoped_carriers_of_each_sign_per_cm3": {"900 K": 4300000000000000.0}, "fermi_level_above_the_conduction_band_bottom_eV": {"300 K": [-0.04, 0.03, 0.19, null], "600 K": [-0.15, -0.02, 0.17, null], "900 K": [-0.28, -0.09, 0.14, null]}, "conductivity_mass_in_electron_masses": {"300 K": [0.32, 0.33, 0.4, null], "600 K": [0.36, 0.36, 0.42, null], "900 K": [0.4, 0.4, 0.45, null]}, "seebeck_mass_in_electron_masses": {"300 K": [0.37, 0.37, 0.4, null], "600 K": [0.39, 0.39, 0.41, null], "900 K": [0.41, 0.41, 0.43, null]}, "highest_power_factor_over_relaxation_time_1e10_W_per_m_K2_s": {"300 K": 2.9, "600 K": 7.8, "900 K": 14}, "doping_at_that_power_factor_per_cm3": {"300 K": 2e+19, "600 K": 6e+19, "900 K": 1e+20}, "seebeck_coefficient_at_that_power_factor_microvolt_per_K": {"300 K": -137, "600 K": -136, "900 K": -137}, "gap_of_these_bands_eV": 1.51}, "structure": {"cell": {"a": 4.534, "c": 15.389}, "sites": [["Ca", "4c", 0, 0.5, 0], ["Ca", "4e", 0, 0, 0.1713], ["As", "4e", 0, 0, 0.363], ["O", "2a", 0, 0, 0]], "relaxed_in": "r²SCAN", "starting_structure": "a calculated one from the Materials Project"}, "ground_state": {"method": "r²SCAN", "program": "dft", "energy_above_hull_meV_per_atom": 0, "magnetic_order": "none"}, "notes_on_the_results": {"notes": ["The bands have a gap of 1.51 eV, against a gap of 1.58 eV without spin–orbit coupling.", "Within 0.3 eV of their bottom, the conduction bands have minima at the zone-boundary point k = (0, 0, 1) (one valley). Here k is in the reciprocal axes of the conventional cell. Valleys with a barrier of under 15 meV between them count as one.", "The undoped values hang on the gap, and the coefficient above all on the assumption that electrons and holes have the same relaxation time. At 900 K they hold only for a perfect crystal, since a real one's defects can outnumber so few carriers. At 300 and 600 K the gap is too wide for the sums to give them.", "A null Seebeck coefficient at one doping is where the Fermi level would lie over 0.5 eV beyond the gap, which wasn't calculated."], "on_the_method": {"known_error": "In our only tests with gaps over 1 eV in r²SCAN, on three oxides and TiCoSb, whose gaps reach 2.2 eV, it fell short of all 14 measured coefficients, typically by a third."}}, "run_times": {"this_property": ["r²SCAN+SOC single point with band energies, 3 runs (7 atoms, 75 k-points): from 8 s (bands at 29 k-points) to 9 s (bands at 47 k-points) on 16 vCPUs (AMD EPYC), summing to 26 s.", "BoltzTraP2, band interpolation and Boltzmann transport (7 atoms, 9 bands, 82 irreducible k-points): 4 s on 4 vCPUs (Intel Xeon).", "BoltzTraP2, band interpolation and search for valleys (7 atoms, 9 bands, 82 irreducible k-points): 2 s on 4 vCPUs (Intel Xeon).", "Together these used 7.3 vCPU-minutes."]}}